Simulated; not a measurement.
{"title": "On CoCl₂(10-14), one Co atom takes 1 C₂H₅ in exchange for the surface's halide", "sort": "ligand exchange", "process": "A model of a step in thermal atomic layer etching. Materials and reagents are varied systematically, so this pair needn't be a known or workable etch.", "surface": "CoCl₂(10-14). The reacting atom is one of the top Co atoms, chosen for its low coordination. It starts with 5 Cl as neighbours, of which no Cl is terminal.", "notation": "Each energy is that of its equation's right side less the left, so it's negative where energy is released. What isn't in square brackets is a gas.", "series": [{"series": "On chlorides, heavier halides and chlorinated surfaces, a metal atom takes 1 C₂H₅ in exchange for the surface's halide", "what_changes": "the surface", "here": "CoCl₂(10-14)"}, {"series": "On the (10-14) face of a dichloride of the CdCl₂ type, a metal atom takes 1 C₂H₅ in exchange for the surface's halide", "what_changes": "the compound", "here": "CoCl₂"}, {"series": "On CoCl₂(10-14), one Co atom takes 1 of an anionic ligand in exchange for the surface's halide", "what_changes": "the ligand", "here": "C₂H₅"}, {"series": "On CoCl₂(10-14), one Co atom takes one C₂H₅ after another", "what_changes": "their number", "here": 1}], "method": {"slab": "The slab was cut from the crystal, at r²SCAN+rVV10's lattice, as a stoichiometric and nonpolar one whose ending the learned potential PET-MAD chose. Both its sides were relaxed in r²SCAN+rVV10 before its lowest atoms were held. Its ions start in high spin, all parallel. The searches for lower electronic states keep that order, and no Hubbard U is used. For this record DFT relaxed all but the 18 held atoms of the slab's 72 (Co₂₄Cl₄₈), in a periodic cell of 12.70 by 12.70 Å at 67° (1.49 nm²) that is 27.5 Å high.", "dft": "Plane-wave PAW DFT in our DFT code, with a cutoff of 570 eV (around which the plane waves fade out), the Γ point alone, Gaussian smearing of 0.02 eV and a dipole correction. Each gas is one molecule in a box, at the same cutoff. Structures were converged on r²SCAN+rVV10's own forces, to 0.03 eV/Å unless a doubt says otherwise, by our optimiser, in which a learned potential only chooses the next point. Each energy is then a single point with a search for lower electronic states, magnetic ones included. The values in HSE06-D3(BJ), rev-vdW-DF2, RPBE and ωB97M-V are such single points on r²SCAN+rVV10's structures, and not those methods' own minima or saddles. RPBE has no dispersion term, so can put a state that dispersion binds, as it does a large adsorbed molecule, far too high.", "search": "Each changed surface was searched with the potential PET-MAD-S 1.6, learned from r²SCAN without spin, with D3(BJ) added, in 336 to 480 relaxations from random starts, short hot dynamics, ligands placed anew and hops of anions. That potential was shown Mg in place of Co, and Zn for the reacting atom, and in a second search Co itself there, for low spin. The lowest forms were then annealed and ranked again by a second learned potential, for further starts. Only forms in which every ligand is whole and bonded to the reacting atom, and no other metal atom has moved by over 1.6 Å, were counted. Those counts include a deeper search, from new starts and with more moves of anions, for the surface without its Co atom and 2 Cl. The vacancy was also searched without the limit on moves, which gained 0.1 eV at most. Molecules' shapes and spins were searched with the learned potential OrbMol-v2. DFT relaxed the lowest one or few of each, and its own lowest is given. A lower form may exist.", "crystal": "The bulk crystal is CoCl₂ in the space group R-3m, relaxed in r²SCAN+rVV10, with a 7×7×7 mesh of k-points. It starts as a ferromagnet, and its largest moment in μB ends at 2.7 in HSE06-D3(BJ), 2.5 in RPBE, 2.5 in rev-vdW-DF2, 2.6 in r²SCAN+rVV10 and 2.7 in ωB97M-V."}, "known_errors": ["This sort missed our check against the temperatures at which chlorosilanes and TiCl₄ begin to etch fluoride powders, which tests only an order. Over 17 cases, the energy of an atom's whole removal from one flat face in r²SCAN+rVV10 put 28 of 38 like pairs (74%) in the measured order, where the mark was 75% and chance gives 50%. Those cases rest on seven slabs, and no other ligand or sort of surface was tested.", "A search with twice the effort and another seed led DFT to a form of one of the changed surfaces over 0.1 eV lower in 11 of 46 repeated cases (by up to 1.33 eV). Those repeats were made without any deeper search. On halides, slabs with 1.5 to 2.1 times the atoms changed 12 cases' energies by 0.076 eV on average (2.1% of their mean size), and by at most 0.22. VASP, on the same structures and where it found the same total moments, changed 26 cases' energies by 0.035 eV on average (1.3% of their mean size), and by at most 0.18. A finer k-mesh changed 24 cases' energies by 0.007 eV on average (0.2% of their mean size), and by at most 0.08.", "With two or more ligands on the atom, one search alone can miss a far lower form. ", "Molecules and crystals passed our check of the changes between like cases, against measured or tabulated enthalpies, which include the vibrations that these energies lack. r²SCAN+rVV10's mean errors, with their shares of the enthalpies' mean size, were 0.17 eV (5%) for 19 sublimations of halides, 0.10 eV (9%) for 13 gaseous dimers and adducts, 0.31 eV (33%) for 9 gas reactions that each exchange two to four F for Cl (half of it from InF₃ alone) and 0.33 eV (35%) for 4 reactions that form gaseous acetylacetonates. In the first two groups its values mostly lie above the enthalpies. On r²SCAN+rVV10's structures the four shares were 4, 8, 50 and 52% in HSE06-D3(BJ); 11, 10, 39 and 46% in rev-vdW-DF2; 43, 42, 41 and 53% in RPBE; 4, 5, 35 and 24% in ωB97M-V.", "Energies are electronic ones, extrapolated to no smearing, with no zero-point, thermal or entropy terms and no spin–orbit coupling. They hold for this slab and coverage, and the slab's size wasn't varied for this case.", "These are differences between minima. No barrier was calculated, nor any decomposition of the ligands, and each gas is the one written molecule, though some would condense or form larger ones."], "doubts": ["Some of these results are doubtful; see the notes after them."], "values": [{"quantity": "energy to take up the last ligand from its acid", "definition": "[the starting surface] + C₂H₆ → [the surface with 1 C₂H₅ on its Co atom and 1 Cl fewer] + HCl", "eV": {"r²SCAN+rVV10": 2.43, "HSE06-D3(BJ)": 3.27, "rev-vdW-DF2": 1.35, "RPBE": 1.76}, "agreement": "The 3 methods with dispersion agree on the sign, and span 1.92 eV, or 79% of r²SCAN+rVV10's value. RPBE, without dispersion, has the same sign as r²SCAN+rVV10."}, {"quantity": "energy for the atom to leave with its ligands", "definition": "[the surface with 1 C₂H₅ on its Co atom and 1 Cl fewer] → [the surface without its Co atom and 2 Cl] + CoCl(C₂H₅)", "eV": {"r²SCAN+rVV10": 2.38, "HSE06-D3(BJ)": 1.73, "rev-vdW-DF2": 2.63, "RPBE": 0.99}, "agreement": "The 3 methods with dispersion agree on the sign, and span 0.90 eV, or 38% of r²SCAN+rVV10's value. RPBE, without dispersion, has the same sign as r²SCAN+rVV10."}, {"quantity": "energy for the atom to leave as its plain halide", "definition": "[the starting surface] → [the surface without its Co atom and 2 Cl] + CoCl₂", "eV": {"r²SCAN+rVV10": 2.85, "HSE06-D3(BJ)": 3.03, "rev-vdW-DF2": 2.12, "RPBE": 0.88, "ωB97M-V": 3.11}, "agreement": "The 4 methods with dispersion agree on the sign, and span 0.99 eV, or 35% of r²SCAN+rVV10's value. RPBE, without dispersion, has the same sign as r²SCAN+rVV10."}, {"quantity": "energy of the whole removal from this site", "definition": "[the starting surface] + C₂H₆ → [the surface without its Co atom and 2 Cl] + CoCl(C₂H₅) + HCl", "eV": {"r²SCAN+rVV10": 4.8, "HSE06-D3(BJ)": 5.0, "rev-vdW-DF2": 3.98, "RPBE": 2.75, "ωB97M-V": 5.13}, "agreement": "The 4 methods with dispersion agree on the sign, and span 1.15 eV, or 24% of r²SCAN+rVV10's value. RPBE, without dispersion, has the same sign as r²SCAN+rVV10."}, {"quantity": "energy of the whole removal from the bulk crystal", "definition": "[one Co atom's share of the bulk crystal] + C₂H₆ → CoCl(C₂H₅) + HCl", "eV": {"r²SCAN+rVV10": 4.25, "HSE06-D3(BJ)": 4.33, "rev-vdW-DF2": 3.75, "RPBE": 2.64, "ωB97M-V": 4.4}, "agreement": "The 4 methods with dispersion agree on the sign, and span 0.65 eV, or 15% of r²SCAN+rVV10's value. RPBE, without dispersion, has the same sign as r²SCAN+rVV10."}], "notes": ["For the surface with 1 C₂H₅ on its Co atom and 1 Cl fewer, a form whose total moment is 2 μB larger lies only 0.06 eV higher in r²SCAN+rVV10. The other methods didn't calculate it.", "For CoCl(C₂H₅), a form whose total moment is 2 μB smaller lies only 0.21 eV higher in r²SCAN+rVV10. The other methods didn't calculate it.", "HSE06-D3(BJ)'s values are less sure, since the program warned of the starting surface, the surface with 1 C₂H₅ on its Co atom and 1 Cl fewer and the surface without its Co atom and 2 Cl (dispersion reference change, unconfirmed state).", "D3's coefficients for Co switch near these structures, by a step of about 0.05 eV for each such atom, so HSE06-D3(BJ)'s values, and any that build on them, are less sure."], "states": {"about": "All of these are r²SCAN+rVV10's, unless a key names another method. An atom's number is its place in the cell, and a bonded neighbour is any atom within about 1.3 times the sum of the covalent radii. Atoms' moments are Hirshfeld's. A slab's gap and edges are those of the whole thin slab at its k-points, surface states and underside included, so they aren't the material's own. Where a molecule has no bound empty level, its LUMO is a state of its box. The dipole is the whole cell's, and is positive where its positive end is on top. Numbers differ from state to state. Positions are those of the reacting atom, its ligands and their bonded neighbours, or of the atoms around a vacancy, with the vacuum along +z.", "each": [{"state": "the starting surface", "formula": "Co₂₄Cl₄₈", "bonded_neighbours_Å": {"Co15": "Cl63 2.32, Cl62 2.32, Cl44 2.35, Cl60 2.49, Cl45 2.49"}, "bonds_that_tie_it_to_the_surface_Å": {"Co15": [2.32, 2.32, 2.35, 2.49, 2.49]}, "bader_charges_e": {"Co15": 1.21}, "moments_muB": {"cell": 72.0, "Co15": 2.64, "sizes on the other Co": "2.62 to 2.64"}, "gap_eV": {"r²SCAN+rVV10": 1.56, "HSE06-D3(BJ)": 3.9}, "band_edges_from_the_vacuum_eV": {"r²SCAN+rVV10": {"highest_filled": -6.66, "lowest_empty": -5.1}, "HSE06-D3(BJ)": {"highest_filled": -7.62, "lowest_empty": -3.72}}, "dipole_e_Å": 0.01, "positions_Å": "Co15 14.56 9.95 13.64; Cl44 14.70 9.74 11.30; Cl45 14.06 7.51 13.74; Cl60 17.00 9.46 13.74; Cl62 15.25 12.11 14.14; Cl63 12.31 10.15 14.15"}, {"state": "the surface with 1 C₂H₅ on its Co atom and 1 Cl fewer", "formula": "Co₂₄C₂H₅Cl₄₇", "other_starts_relaxed_by_dft_lie_higher_by_eV": [0.0, 0.06, 0.09, 0.09, 0.22, 0.29], "bonded_neighbours_Å": {"Co15": "C72 1.96, Cl62 2.26, Cl44 2.34, Cl45 2.35, Cl60 2.48"}, "bonds_that_tie_it_to_the_surface_Å": {"Co15": [2.26, 2.34, 2.35, 2.48]}, "ligands'_bonds_to_metal_atoms_Å": ["C₂H₅: C72–Co15 1.96"], "rise_from_its_starting_place_Å": 0.06, "bader_charges_e": {"Co15": 1.05, "C72": -0.15, "sum over the ligands": -0.03}, "moments_muB": {"cell": 70.0, "Co15": 1.89, "C72": -0.19, "sizes on the other Co": "2.42 to 2.64"}, "gap_eV": {"r²SCAN+rVV10": 0.19, "HSE06-D3(BJ)": 1.66}, "band_edges_from_the_vacuum_eV": {"r²SCAN+rVV10": {"highest_filled": -5.01, "lowest_empty": -4.82}, "HSE06-D3(BJ)": {"highest_filled": -5.76, "lowest_empty": -4.1}}, "dipole_e_Å": 0.33, "positions_Å": "Co15 14.63 9.98 13.70; Cl44 14.70 9.78 11.36; Cl45 13.99 7.73 13.90; Cl60 17.03 9.40 13.76; Cl62 15.36 12.03 14.28; C72 12.76 10.53 13.94; C73 12.41 10.45 15.40; H74 12.17 9.89 13.28; H75 12.76 11.55 13.54; H76 13.04 11.10 16.00; H77 12.47 9.44 15.79; H78 11.38 10.79 15.53"}, {"state": "C₂H₆", "formula": "C₂H₆", "bonded_neighbours_Å": {"H1": "C2 1.09"}, "bader_charges_e": {"H1": -0.02, "C2": 0.06}}, {"state": "HCl", "formula": "HCl", "bonded_neighbours_Å": {"H1": "Cl2 1.28"}, "bader_charges_e": {"H1": 0.29, "Cl2": -0.29}}, {"state": "the surface without its Co atom and 2 Cl", "formula": "Co₂₃Cl₄₆", "other_starts_relaxed_by_dft_lie_higher_by_eV": [0.93], "bonded_neighbours_Å": {"Cl43": "Co7 2.34, Co23 2.34", "Cl59": "Co10 2.22, Co23 2.44", "Cl60": "Co16 2.22, Co7 2.44", "Co23": "Cl43 2.34, Cl53 2.43, Cl59 2.44, Cl56 2.50, Cl50 2.50, Cl48 2.52", "Co7": "Cl43 2.34, Cl53 2.43, Cl60 2.44, Cl45 2.50, Cl32 2.51, Cl30 2.52", "Co10": "Cl59 2.22, Cl58 2.27, Cl57 2.29, Cl56 2.29", "Co16": "Cl60 2.22, Cl61 2.27, Cl47 2.29, Cl45 2.29"}, "moments_muB": {"cell": 69.0, "sizes on the other Co": "2.60 to 2.64"}, "gap_eV": {"r²SCAN+rVV10": 1.39, "HSE06-D3(BJ)": 3.7}, "dipole_e_Å": 0.09, "positions_Å": "Co7 14.15 7.48 11.44; Co10 18.08 11.65 13.58; Co16 11.62 7.37 13.58; Co23 16.99 9.37 11.44; Cl43 14.69 9.75 11.33; Cl59 17.01 9.72 13.85; Cl60 13.81 7.60 13.85"}, {"state": "CoCl(C₂H₅)", "formula": "CoC₂H₅Cl", "other_starts_relaxed_by_dft_lie_higher_by_eV": [0.21], "bonded_neighbours_Å": {"Co1": "C3 1.92, Cl2 2.10"}, "bader_charges_e": {"Co1": 0.88, "Cl2": -0.6, "C3": -0.3}, "moments_muB": {"molecule": 3.0, "Co1": 2.64, "Cl2": 0.17, "C3": 0.11}, "homo_lumo_gap_eV": {"r²SCAN+rVV10": 1.83, "HSE06-D3(BJ)": 3.45}, "positions_Å": "Co1 8.36 9.50 8.65; Cl2 9.38 9.83 10.45; C3 7.67 8.21 7.40; C4 7.93 6.75 7.77; H5 8.14 8.48 6.44; H6 6.60 8.43 7.33; H7 8.99 6.54 7.85; H8 7.52 6.07 7.01; H9 7.47 6.49 8.72"}, {"state": "CoCl₂", "formula": "CoCl₂", "bonded_neighbours_Å": {"Co1": "Cl2 2.06, Cl3 2.06"}, "bader_charges_e": {"Co1": 1.06, "Cl3": -0.53}, "moments_muB": {"molecule": 3.0, "Co1": 2.58, "Cl2": 0.21, "Cl3": 0.21}}]}, "notes_on_the_results": {"doubts": ["In the surface with 1 C₂H₅ on its Co atom and 1 Cl fewer the gap has closed, or nearly, so electrons have probably moved in a way that this functional and cell describe poorly."]}, "run_times": ["r²SCAN+rVV10 relaxation in our DFT code, with the learned potential PET-MAD choosing the steps, 12 runs (69 to 78 atoms): 333 to 1,248 s each on 16 vCPUs (AMD EPYC).", "r²SCAN+rVV10 single point in our DFT code, with a search for lower electronic states, 12 runs (69 to 78 atoms): 234 to 472 s each on 16 vCPUs (AMD EPYC).", "search for low forms with the learned potential PET-MAD and D3(BJ), 6 runs (69 to 78 atoms): 725 to 1,533 s each on 16 vCPUs (AMD EPYC).", "search for low forms with the learned potential PET-MAD and D3(BJ) (72 atoms): 906 s on 32 vCPUs (Intel Xeon).", "rev-vdW-DF2 single point in our DFT code, with a search for lower electronic states, 4 runs (69 to 78 atoms): 100 to 218 s each on 16 vCPUs (AMD EPYC).", "RPBE single point in our DFT code, with a search for lower electronic states, 4 runs (69 to 78 atoms): 73 to 152 s each on 16 vCPUs (AMD EPYC).", "HSE06-D3(BJ) single point in our DFT code, with a search for lower electronic states, 2 runs (69 to 72 atoms): 38 to 58 s each on one H100.", "ωB97M-V single point in our DFT code, with a search for lower electronic states, 3 runs (69 to 72 atoms): 124 to 126 s each on one H200.", "anneals by molecular dynamics, and relaxations with a learned potential, and not DFT, 3 runs (69 to 78 atoms): 102 to 108 s each on one shared H100.", "HSE06-D3(BJ) single point in our DFT code, with a search for lower electronic states, 2 runs (69 to 78 atoms): 52 to 67 s each on one H200.", "search for a molecule's low forms with the learned potential OrbMol-v2, 4 runs (2 to 9 atoms): 9 to 43 s each on 8 vCPUs (AMD EPYC, Intel Xeon).", "r²SCAN+rVV10 relaxation of a molecule in our DFT code, with the learned potential OrbMol-v2 choosing the steps, 5 runs (2 to 9 atoms): 13 to 581 s each on 16 vCPUs (AMD EPYC, Intel Xeon).", "r²SCAN+rVV10 single point of a molecule in our DFT code, with a search for lower electronic states, 5 runs (2 to 9 atoms): 37 to 254 s each on 8 vCPUs (AMD EPYC).", "rev-vdW-DF2 single point of a molecule in our DFT code, with a search for lower electronic states, 4 runs (2 to 9 atoms): 21 to 132 s each on 8 vCPUs (AMD EPYC).", "RPBE single point of a molecule in our DFT code, with a search for lower electronic states, 4 runs (2 to 9 atoms): 9 to 101 s each on 8 vCPUs (AMD EPYC).", "HSE06-D3(BJ) single point of a molecule in our DFT code, with a search for lower electronic states, 2 runs (2 to 8 atoms): 17 to 24 s each on 8 vCPUs (AMD EPYC).", "ωB97M-V single point of a molecule in our DFT code, with a search for lower electronic states, 2 runs (2 to 8 atoms): 60 to 65 s each on 8 vCPUs (AMD EPYC).", "HSE06-D3(BJ) single point of a molecule in our DFT code, with a search for lower electronic states (9 atoms): 114 s on 16 vCPUs (Intel Xeon).", "ωB97M-V single point of a molecule in our DFT code, with a search for lower electronic states (9 atoms): 1,586 s on 16 vCPUs (Intel Xeon).", "HSE06-D3(BJ) single point of a molecule in our DFT code, with a search for lower electronic states (3 atoms): 17 s on one H200.", "ωB97M-V single point of a molecule in our DFT code, with a search for lower electronic states (3 atoms): 27 s on one H200.", "r²SCAN+rVV10 single point of the bulk crystal in our DFT code, with a search for lower electronic states (3 atoms): 8 s on 16 vCPUs (AMD EPYC).", "rev-vdW-DF2 single point of the bulk crystal in our DFT code, with a search for lower electronic states (3 atoms): 6 s on 16 vCPUs (AMD EPYC).", "RPBE single point of the bulk crystal in our DFT code, with a search for lower electronic states (3 atoms): 6 s on 16 vCPUs (AMD EPYC).", "HSE06-D3(BJ) single point of the bulk crystal in our DFT code, with a search for lower electronic states (3 atoms): 100 s on 16 vCPUs (AMD EPYC).", "ωB97M-V single point of the bulk crystal in our DFT code, with a search for lower electronic states (3 atoms): 30 s on one H200."]}